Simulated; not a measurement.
{"film": "amorphous In–Ga–Zn oxide (In:Ga:Zn = 5:1:6)", "defect": "a proton", "series": "Protons in whole cells of amorphous In–Ga–Zn oxides, from film to film", "method": "Plane-wave PAW DFT in our DFT code, at the one k-point (¼, ¼, ¼) and at the film's own fixed lattice. r²SCAN found the structures, with the middle of a smooth cutoff at 330 eV in the searches and then at 540 eV. HSE06, DD-PBE0 and HISS are single points at those structures, at 510 eV. DD-PBE0 has 1/ε∞ = 0.256 of exact exchange, by the film's calculated ε∞, and HISS is a double range-separated hybrid. An even number of electrons was relaxed without spin, and then tested for a lower magnetic state in r²SCAN, but not in the hybrids. \"HSE06, relaxed\" has each structure converged again in HSE06. The search alone was at the k-point (½, ½, ½). A site is named by the metals about its O in the perfect film. The proton was relaxed from three starts on every O, and from more on the lower ones, with no anneal of the film. The hydride was relaxed in holes throughout the cell, and again about the lowest. A minimum or a hop wasn't kept if its atoms that move over 0.5 Å are 20 or more, and form a chain across the cell, and so join their own images. A glass can relax for good when it's disturbed. So at low or limiting minima the defect was undone and the film relaxed, and any gain of over 0.05 eV was added back there, and at each minimum that is nearer to that film than to the first. That test can miss a gain, so a low site may still owe some of its depth to one. It can also find a gain that a form hadn't taken, which puts that form too high. At −1, H was also searched throughout the cell as a hydroxyl beside two electrons that metals trap, mostly by drawing two metals together as the O between them made way. That search was at (¼, ¼, ¼), and passed over any form whose undoing left the glass itself lower. Each such form has its own correction for images. It had no hops, so how fast it arises is unknown. The table's energies are r²SCAN single points at 540 eV on the search's structures. An O's lowest minimum may also be one that the search for hops came upon, and the low sites were searched hardest. The cell's lowest were relaxed again at 540 eV. A linear fit of ours, of the hybrids' energies to interatomic distances, then picked any further minima of charge +1 that a hybrid might put under the lowest, and up to three of those were converged too. One was passed over if it lay in another relaxed film, or if its own or a neighbour's undoing showed a gain in r²SCAN, or by that fit one of over half its depth in a hybrid. No value is the fit's. A formation energy has the Fermi level at the same method's conduction edge, with the atoms at rest, counts O from ½O₂ and H from ½H₂, and has Kumagai and Oba's correction for a charge's images, as the mean over the cell's converged structures at that charge. The level is the Fermi level at which the lowest forms that were found at the two charges tie, wherever they lie in the cell. It's counted from that edge, so one in the gap is negative. Lengths, charges and harmonic wavenumbers are r²SCAN's. In, Ga and Zn count as bonded to O within 2.65, 2.35 and 2.5 Å, and to H within 2.45, 2.2 and 2.25. A bond to O is broken or made if it passes that by 0.15 Å on both sides.", "film's_making": "The film is modelled by 7 cubic, periodic and stoichiometric cells of 162 atoms, with no surface and no hydrogen of their own. A learned potential cooled each from a melt, at 10 K/ps from 1,900 to 700 K, at no pressure. 1 more of this film's cells was dropped for beginning to crystallise. r²SCAN relaxed the cells to zero pressure, though a cube keeps a shear stress of about 1 GPa, and aged them: it put a vacancy (neutral, and +2) or a proton at each O, or a hydride beside each metal atom, relaxed, undid that and relaxed again, and kept any form that was over 0.04 eV lower with no O–O or metal–metal bond. A wider search can still find lower ones. A sputtered or ALD film isn't made so, and its structure may differ.", "known_errors": "In six cells of different compositions, r²SCAN's search for the proton went on with more starts at every O and about 70% more hops, which lowered the lowest site in one, by 0.06 eV. An anneal by a learned potential, of 32 ps at up to 900 K, then led to a deeper site in two, by 0.12 and 0.18 eV (9 and 15% of the long-range barrier), or in all six, by up to 0.5, if changes that span the cell count. None of those cells was of lowered density. Some of a site's depth in a hybrid may be a gain of the film's that r²SCAN lacks. The remaining tests were of defects at single sites in such films. Forms in five compositions were relaxed again in cells eight times as large, in r²SCAN at the lower cutoff and with no new search. Some bare vacancies then gave their electrons to the band, and fell by 0.4 to 1.5 eV (30% of r²SCAN's gap or more), so the small cell can hold forms that a film wouldn't. They were all three neutral ones whose filled level lay within 0.3 eV of the conduction edge, three of 13 from there to 0.7, and seven of nine at +1 within 0.6, but none of 13 deeper forms. With electrons kept at the defect, 39 levels moved by 0.05 eV (root mean square; 4% of that gap), and 81 formation energies by 0.06, but 20 others, in which more than five atoms move over 0.5 Å, by 0.18 (15%). At the same structures, 16 r²SCAN levels differed in VASP by 0.04 eV, and 40 formation energies by 0.07 (root mean squares; 3 and 5% of the gap). From each method's conduction edge, 29 levels lay on average 0.57 eV higher in r²SCAN than in the RPA with G₀W₀'s edge, and 0.40 higher in HSE06 (19 and 14% of G₀W₀'s gap). DD-PBE0's and HISS's differed from the RPA's by 2 and 5% of it (root mean squares), though their gaps are 17% wider. Those tests were made before the hydroxyl was searched at −1. With about twice the starts its energy stayed within 0.05 eV at 17 of 24 sites, fell at six, by up to 0.3 eV (about 25% of r²SCAN's gap), and rose at one, by 0.4. A site then also starts from the whole cell's other minima, which lowered about one in eight, by a median of 0.3 eV and up to 1.2. Others may be missed by as much. In cells eight times as large, 20 forms with two electrons trapped beside one H were relaxed again too. Five of the nine whose filled level lay over r²SCAN's conduction edge or within 0.3 eV of it gave them to the band, but none of 11 deeper ones. With their electrons kept, their levels moved by 0.05 eV (root mean square; 3% of r²SCAN's gap). With the hydroxyl, 13 r²SCAN levels differed in VASP by 0.02 eV (2% of the gap), and 11 lay on average 0.57 eV over the RPA's, HSE06's 0.36 over, DD-PBE0's 0.04 under and HISS's 0.06 over (19, 12, 1 and 2% of G₀W₀'s gap). The correction for images puts its whole charge at the H, which by a model of two point charges lowers its level by about 0.02 eV.", "lab_check": "We found no measured thermodynamic level or formation energy of this defect in an amorphous film, so those and their trends with composition are unchecked. r²SCAN and HSE06 make H a shallow donor in crystalline ZnO, In₂O₃ and β-Ga₂O₃, as H or muonium is observed to be, while DD-PBE0 and HISS put its (+1/−1) level 0.3 eV under β-Ga₂O₃'s conduction edge. In dense amorphous InGaZnO₄ each method makes the lowest H⁺ stabler than the lowest H⁻ up to the conduction edge, in all eight cells, and in HSE06 no neutral atom was stable at any of 58 sites, as measured carriers and muons imply. A hydroxyl beside two trapped electrons, which was searched after that check, is stabler than the cell's lowest H⁺ at the edge in one of them in DD-PBE0 and HISS, and in none in r²SCAN or HSE06. With no bar set, H⁻'s filled level there (at the 50 or so sites where it stood out from the valence band) was on average 27% shallower in HSE06 than a measured state that grows with H but may be OH's, and 3 to 6% deeper in HISS and DD-PBE0. Five of hydrogen's harmonic wavenumbers in crystalline ZnO and In₂O₃ were 5.3% from measured ones in r²SCAN (root mean square, with the stretches' anharmonicity taken out), which just misses our bar of 5%. HSE06's gap of amorphous InGaZnO₄ is 21% under measured ones, and DD-PBE0's and HISS's are 8 to 9% over.", "cell": {"name": "cell 4", "atoms": "In30 Ga6 Zn36 O90", "side_Å": 12.75, "film's_density_g/cm³": 6.14, "defects_per_cm³": "5e+20"}, "table_in_r²SCAN": {"columns": "the O and its metals; and at its lowest minimum, H's distances to that O and to the next in Å, the furthest move of an atom of the film in Å, and the energy. Energies are in eV, over the table's lowest.", "rows": ["72 In2Zn2 0.981 1.79 0.7 0.26", "73 In3 0.995 1.69 0.4 0.31", "74 InZn3 0.982 1.90 0.6 0.47", "75 In2Zn2 0.976 2.02 1.4 0.82", "76 In2Zn2 1.021 1.63 1.0 0.39", "77 In2Zn2 0.976 2.08 1.3 0.44", "78 In2Zn3 0.978 1.77 0.7 0.85", "79 In2GaZn 0.994 1.68 0.9 0.56", "80 In2Zn2 0.973 2.18 0.6 1.33", "81 In2Zn2 0.990 1.61 0.6 0.31", "82 In2Zn 1.016 1.63 0.7 0.51", "83 InZn3 0.987 1.83 0.5 0.62", "84 GaZn3 1.043 1.48 0.9 0.75", "85 In2Zn2 0.998 1.74 0.8 0.41", "86 In2Zn 0.971 2.18 0.3 0.24", "87 In2GaZn 0.984 1.80 0.6 0.83", "88 In2GaZn 0.993 1.82 0.6 0.96", "89 In2Zn 0.977 1.96 0.3 0.36", "90 In2GaZn 1.022 1.62 0.5 0.69", "91 InZn3 0.999 1.66 1.0 0.29", "92 In2GaZn 0.987 2.14 0.5 1.63", "93 In3 0.973 2.16 0.2 0.45", "94 In3Zn 0.982 1.75 0.9 0.46", "95 In3Zn2 0.974 2.34 1.0 0.72", "96 In2Ga 0.990 1.91 0.6 0.32", "97 InZn3 1.040 1.48 1.2 0.48", "98 InGaZn 1.006 1.66 1.1 0.48", "99 InZn3 1.047 1.45 0.8 1.00", "100 In2GaZn 0.981 1.97 0.5 0.89", "101 In3Ga 0.983 1.74 0.8 1.11", "102 In3Zn 0.979 2.02 0.8 0.52", "103 In2Zn2 0.984 2.00 0.7 0.86", "104 Zn4 0.974 2.16 0.6 0.49", "105 InGaZn 0.973 2.18 0.2 0.56", "106 In4 0.990 1.73 0.3 0.46", "107 In2GaZn 0.988 1.97 0.6 0.75", "108 In2Zn2 0.970 2.29 0.5 1.20", "109 InZn3 0.975 2.19 0.6 1.11", "110 In4 1.055 1.44 0.5 0.58", "111 InZn3 0.998 1.63 0.4 0.54", "112 Ga2Zn 1.060 1.45 0.3 0.80", "113 InZn3 0.986 1.88 1.0 0.92", "114 In3Zn 0.987 1.81 0.5 0.68", "115 InGaZn2 0.987 1.87 1.0 0.56", "116 InZn2 0.973 2.10 1.0 0.00", "117 In2GaZn 1.013 1.59 1.2 0.99", "118 In2Zn2 0.986 1.88 1.9 0.25", "119 In2Zn2 1.049 1.47 0.7 0.50", "120 In2GaZn 1.057 1.45 0.4 0.88", "121 InZn3 1.001 1.67 0.9 0.20", "122 InZn2 1.072 1.45 0.8 0.42", "123 In2Zn2 0.978 1.72 1.1 0.41", "124 In2GaZn 0.976 2.35 1.6 1.13", "125 InGaZn 0.977 2.37 0.4 0.78", "126 In2Zn2 0.983 1.85 0.4 0.31", "127 InGaZn 0.987 2.09 0.7 1.11", "128 In2Zn2 1.044 1.50 0.8 0.99", "129 InZn3 0.998 1.72 0.6 0.49", "130 InZn3 0.976 1.85 0.6 0.63", "131 InZn2 0.973 2.73 1.0 0.55", "132 InZn3 0.977 1.90 0.4 0.52", "133 In3Zn 0.994 1.74 0.5 0.14", "134 In2Zn2 1.012 1.61 0.8 0.23", "135 In2Ga 0.976 2.10 0.2 0.87", "136 In2Zn 1.020 1.55 0.6 0.49", "137 In3 1.008 1.68 0.2 0.81", "138 In2Zn2 0.968 2.90 1.1 0.36", "139 In3Zn 0.992 1.86 0.7 1.00", "140 In2Zn2 0.989 1.74 1.0 0.61", "141 In2Ga 0.976 1.80 0.2 0.60", "142 Zn4 0.978 2.06 0.7 0.18", "143 InZn3 0.990 1.87 0.6 0.79", "144 InGaZn 0.970 2.07 1.1 0.17", "145 In2Zn2 0.974 2.38 1.1 0.20", "146 InZn3 0.963 2.23 0.6 1.02", "147 In2Zn2 0.980 1.84 0.9 0.73", "148 In2Zn2 1.006 1.60 0.9 0.44", "149 InZn3 1.012 1.68 0.4 0.61", "150 In2Zn2 0.972 2.25 0.4 0.47", "151 In2Ga 0.973 2.38 0.3 0.89", "152 In2Zn 0.974 2.14 0.4 0.25", "153 In2Zn 0.974 1.86 0.3 0.07", "154 In3Ga 0.997 1.72 0.9 1.01", "155 In2Zn2 0.983 1.88 0.8 0.66", "156 InZn3 1.009 1.66 0.8 0.98", "157 In3Zn 0.971 1.99 0.5 0.26", "158 In2Zn 0.983 1.76 1.1 0.24", "159 In3Zn 0.982 1.91 0.5 0.36", "160 InZn3 0.984 1.83 0.7 0.47", "161 InZn3 0.967 2.68 0.6 0.15"], "mean_eV": 0.6, "standard_deviation_eV": 0.31, "mean_by_metals_eV": {"In2Zn": "0.31 at 7 sites", "InZn2": "0.32 at 3 sites", "In3Zn": "0.49 at 7 sites", "In3": "0.52 at 3 sites", "In2Zn2": "0.55 at 22 sites", "InGaZn": "0.62 at 5 sites", "InZn3": "0.63 at 18 sites", "In2Ga": "0.67 at 4 sites", "In2GaZn": "0.93 at 10 sites"}}, "cell's_gap_eV": {"r²SCAN": 1.13, "HSE06": 2.22, "DD-PBE0": 2.97, "HISS": 3.11, "HSE06, relaxed": 2.28}, "lowest_at_charge_+1": [{"site": "O 116 (InZn2)", "its_metals_in_the_perfect_film_(and_how_many_O_each_has)": "Zn at 1.90 Å (4 O), Zn at 1.96 Å (4 O), In at 2.22 Å (5 O)", "hydrogen_is": "a hydroxyl", "hydrogen": [{"nearest_O_Å": 0.973, "next_O_Å": 2.11, "between_those_O_Å": 3.01, "nearest_O's_metals": "Zn at 2.00 Å (4 O), In at 2.29 Å (6 O), In at 2.65 Å (5 O)", "Bader_charge_e": 0.57}], "H's_wavenumbers_cm⁻¹": [3604, 904, 708], "film's_change": {"furthest_move": "Zn by 1.04 Å", "move_over_0.5_Å": "2 Zn and 1 O", "bonds_broken": "1 In–O and 2 Zn–O", "bonds_made": "2 Zn–O"}, "atoms_within_3.5_Å_xyz": "H 0.00 0.00 0.00; O 0.22 -0.46 -0.83; O 0.46 1.22 1.66; Zn -1.30 -1.09 -1.96; Zn -0.13 2.56 0.42; In 1.06 -2.43 -0.03; O 2.45 -1.11 0.99; O -0.54 -2.49 1.43; Zn -1.37 -1.04 2.37; In 2.50 1.08 1.31; In 0.34 1.46 -2.65; O -2.05 2.26 0.23; O -1.61 0.69 -2.68; O 3.00 1.25 -0.75; O 0.47 3.09 -1.33", "formation_energy_eV": {"r²SCAN": -1.15, "HSE06": -0.98, "DD-PBE0": -0.66, "HISS": -0.69, "HSE06, relaxed": -0.95}}, {"site": "O 116 (InZn2)", "its_metals_in_the_perfect_film_(and_how_many_O_each_has)": "Zn at 1.90 Å (4 O), Zn at 1.96 Å (4 O), In at 2.22 Å (5 O)", "hydrogen_is": "a hydroxyl", "hydrogen": [{"nearest_O_Å": 0.967, "next_O_Å": 2.37, "between_those_O_Å": 3.07, "nearest_O's_metals": "Zn at 2.07 Å (4 O), Zn at 2.08 Å (4 O), In at 2.30 Å (5 O)", "Bader_charge_e": 0.57}], "H's_wavenumbers_cm⁻¹": [3719, 776, 607], "film's_change": {"furthest_move": "Zn by 1.00 Å", "move_over_0.5_Å": "1 Zn and 1 O", "bonds_broken": "1 In–O and 1 Zn–O", "bonds_made": "1 Zn–O"}, "atoms_within_3.5_Å_xyz": "H 0.00 0.00 0.00; O -0.93 0.26 -0.11; O 1.92 1.37 0.22; O 1.16 -1.95 -0.79; O 1.28 -0.96 1.89; Zn -1.25 1.97 1.03; In 0.05 -2.48 0.97; In -0.87 1.67 -1.93; Zn -2.36 -0.88 -1.08; In 2.67 -0.66 0.01; O 0.67 0.62 -2.77; In 1.46 1.28 2.29; Zn 0.70 -1.32 -2.62; O -0.54 1.45 2.71; O -0.66 3.17 -0.46; O -1.26 -1.91 -2.36", "formation_energy_eV": {"r²SCAN": -1.08, "HSE06": -0.96, "DD-PBE0": -0.65, "HISS": -0.67, "HSE06, relaxed": -0.93}}], "lowest_H⁻_at_charge_−1,_from_166_starts": [{"hydrogen_is": "H on metal", "hydrogen": [{"nearest_O_Å": 2.436, "its_metals": "Zn at 1.69 Å (3 O), In at 2.07 Å (5 O), In at 2.17 Å (5 O)", "Bader_charge_e": -0.5}], "H's_wavenumbers_cm⁻¹": [1504, 909, 608], "film's_change": {"furthest_move": "O by 1.47 Å", "move_over_0.5_Å": "5 O and 2 Zn", "bonds_broken": "3 In–O and 2 Zn–O", "bonds_made": "3 In–O"}, "atoms_within_3.5_Å_xyz": "H 0.00 0.00 0.00; Zn 1.37 -0.24 -0.95; In -2.04 0.29 0.15; In 0.83 0.93 1.77; O -1.57 -1.82 0.39; Zn 0.30 -2.19 1.04; O 2.47 0.25 0.58; O -1.30 1.30 1.88; O 0.79 1.16 -2.27; Zn 0.04 2.61 -0.91; O 0.77 -1.09 2.54; O -2.12 -0.54 -1.94; O -1.85 2.04 -1.09; O 1.16 2.76 0.64; O 1.86 -1.69 -2.04; Zn -1.93 -2.43 -1.43; In -1.09 0.82 -3.13", "formation_energy_eV": {"r²SCAN": 1.05, "HSE06": 1.02, "DD-PBE0": 0.69, "HISS": 0.73, "HSE06, relaxed": 0.99}}, {"hydrogen_is": "H on metal", "hydrogen": [{"nearest_O_Å": 2.44, "its_metals": "Zn at 1.86 Å (4 O), In at 1.97 Å (4 O), In at 2.24 Å (6 O)", "Bader_charge_e": -0.48}], "H's_wavenumbers_cm⁻¹": [1279, 950, 594], "film's_change": {"furthest_move": "Zn by 0.29 Å"}, "atoms_within_3.5_Å_xyz": "H 0.00 0.00 0.00; Zn -1.46 0.48 1.04; In 1.96 -0.22 -0.12; In -1.20 -0.46 -1.83; O 1.08 -1.09 -1.90; O -0.11 1.69 1.93; O -2.50 0.58 -0.59; O -1.10 -2.36 -0.79; O -1.28 -1.13 2.19; O 2.07 1.84 -0.51; O 2.04 -0.24 1.97; O -0.57 1.87 -2.49; Zn 1.19 2.75 1.09; Ga 0.49 -2.86 -1.55; In 0.31 0.05 3.28; Zn 0.87 2.86 -1.63; In -1.26 -2.94 1.17", "formation_energy_eV": {"r²SCAN": 1.21, "HSE06": 1.05, "DD-PBE0": 0.72, "HISS": 0.67, "HSE06, relaxed": 1.01}}], "level_(+1/−1)_with_H⁻_alone_at_−1,_from_the_conduction_edge_eV": {"r²SCAN": 1.1, "HSE06": 1.0, "DD-PBE0": 0.68, "HISS": 0.68, "HSE06, relaxed": 0.97}, "methods_agree_on_its_sign": true, "lowest_hydroxyls_beside_two_trapped_electrons_at_charge_−1,_from_405_starts": [{"hydrogen_is": "a hydroxyl", "hydrogen": [{"nearest_O_Å": 0.97, "next_O_Å": 2.49, "between_those_O_Å": 3.12, "nearest_O's_metals": "Ga at 2.06 Å (5 O), Zn at 2.30 Å (4 O), In at 2.35 Å (6 O)", "Bader_charge_e": 0.57}], "trapped_electrons": {"of_the_highest_filled_level": "In with 4 O has 19% (and gains 0.77 e), Zn with 4 O has 12% (and gains 0.23 e), Zn with 3 O has 8% (and gains 0.16 e)", "closest_of_those_metals": "In–Zn at 2.67 Å, against 3.24 in the perfect film"}, "H's_wavenumbers_cm⁻¹": [3669, 832, 577], "film's_change": {"furthest_move": "O by 2.01 Å", "move_over_0.5_Å": "1 O", "bonds_broken": "1 In–O and 1 Zn–O", "bonds_made": "1 Ga–O"}, "atoms_within_3.5_Å_xyz": "H 0.00 0.00 0.00; O 0.35 0.40 -0.81; O -2.38 -0.66 0.28; Ga -0.79 -0.27 -2.39; O -0.25 0.30 2.63; Zn -1.27 -2.37 0.14; Zn 2.30 1.46 -0.21; In -0.39 2.63 -0.79; O -0.89 -2.06 -1.79; O 2.75 -0.06 1.01; O -1.73 2.21 0.91; O 0.92 -2.80 0.30; O -1.62 1.48 -2.08; O 1.08 2.76 0.75; Zn -0.04 2.17 2.21; In -2.31 0.41 2.15; Zn 1.65 -0.13 2.74; Zn -3.03 1.23 -0.61; In 2.77 -1.94 0.08", "formation_energy_eV": {"r²SCAN": 0.66, "HSE06": 0.42, "DD-PBE0": 0.09, "HISS": 0.19, "HSE06, relaxed": 0.4}}, {"hydrogen_is": "a hydroxyl", "hydrogen": [{"nearest_O_Å": 0.967, "next_O_Å": 2.25, "between_those_O_Å": 2.98, "nearest_O's_metals": "Ga at 1.96 Å (5 O), In at 2.50 Å (7 O)", "Bader_charge_e": 0.56}], "trapped_electrons": {"of_the_highest_filled_level": "In with 3 O has 23% (and gains 0.73 e), Zn with 3 O has 15% (and gains 0.30 e)", "closest_of_those_metals": "In–Zn at 2.65 Å, against 3.21 in the perfect film"}, "H's_wavenumbers_cm⁻¹": [3708, 838, 570], "film's_change": {"furthest_move": "O by 3.09 Å", "move_over_0.5_Å": "1 O", "bonds_broken": "1 In–O and 3 Zn–O", "bonds_made": "1 In–O, 1 Ga–O and 1 Zn–O"}, "atoms_within_3.5_Å_xyz": "H 0.00 0.00 0.00; O 0.53 0.29 -0.76; O -2.19 -0.48 0.18; Ga -0.45 -0.23 -2.37; Zn -1.30 -2.23 0.06; O 0.00 0.48 2.59; O -0.49 -2.14 -1.77; O -1.43 2.33 0.80; In 0.08 2.74 -0.97; O -1.27 1.57 -2.15; In -2.06 0.59 2.07; Zn 2.57 1.62 0.00; Zn -2.71 1.43 -0.72; Zn 0.18 2.36 2.15; O 3.08 0.11 1.05; In 2.70 -1.83 0.18; Zn 1.92 0.08 2.71; O 1.31 3.02 0.74; O 2.14 2.09 -1.81", "formation_energy_eV": {"r²SCAN": 0.88, "HSE06": 0.7, "DD-PBE0": 0.38, "HISS": 0.5, "HSE06, relaxed": 0.67}, "notes": ["Here, in r²SCAN, the highest filled level lies over the conduction edge or within 0.3 eV of it, so in a larger cell the band may take its electrons.", "The film doesn't go back once this form is undone, but in r²SCAN stays 1.96 eV over where it began, which could hide a gain of its own."]}, {"hydrogen_is": "a hydroxyl", "hydrogen": [{"nearest_O_Å": 0.967, "next_O_Å": 2.63, "between_those_O_Å": 3.29, "nearest_O's_metals": "Zn at 2.04 Å (4 O), Ga at 2.15 Å (5 O), In at 2.31 Å (5 O)", "Bader_charge_e": 0.55}], "trapped_electrons": {"of_the_highest_filled_level": "In with 3 O has 29% (and gains 0.88 e), Zn with 3 O has 7% (and gains 0.12 e)", "closest_of_those_metals": "In–Zn at 2.92 Å, against 3.41 in the perfect film"}, "H's_wavenumbers_cm⁻¹": [3691, 799, 609], "film's_change": {"furthest_move": "O by 1.20 Å", "move_over_0.5_Å": "2 O and 1 In", "bonds_broken": "2 In–O and 1 Zn–O", "bonds_made": "3 In–O and 1 Ga–O"}, "atoms_within_3.5_Å_xyz": "H 0.00 0.00 0.00; O -0.61 0.67 -0.34; Zn -1.17 -0.02 -2.17; Zn 1.89 1.03 1.41; O 1.97 -1.09 -1.37; Ga 0.34 2.36 -1.26; O 0.29 1.33 2.37; In -1.26 -2.41 0.28; O 1.89 1.97 -0.35; In -1.27 2.14 1.32; Zn -3.12 -0.17 0.05; O 2.56 -0.90 1.66; O -0.06 1.56 -2.86; O -1.08 3.24 -0.43; In 2.42 -2.45 0.22", "formation_energy_eV": {"r²SCAN": 0.89, "HSE06": 0.7, "DD-PBE0": 0.38, "HISS": 0.45, "HSE06, relaxed": 0.66}, "notes": ["Here, in r²SCAN, the highest filled level lies over the conduction edge or within 0.3 eV of it, so in a larger cell the band may take its electrons.", "The film doesn't go back once this form is undone, but in r²SCAN stays 0.24 eV over where it began, which could hide a gain of its own."]}], "that_level_with_the_lower_of_H⁻_and_a_hydroxyl_beside_two_trapped_electrons_eV": {"r²SCAN": 0.9, "HSE06": 0.7, "DD-PBE0": 0.38, "HISS": 0.44, "HSE06, relaxed": 0.67}, "methods_agree_on_that_one's_sign": true, "notes": ["The defect was undone at 42 minima of charge +1, and the film gained under 0.05 eV at each."], "run_times": ["rough r²SCAN relaxations of a search, in our DFT code, 34 runs (163 atoms): 198 to 837 s each on 8 vCPUs (AMD EPYC, Intel Xeon).", "rough r²SCAN relaxations of a search, in our DFT code, 37 runs (162 to 163 atoms): 12 to 63 s each on one H200.", "rough r²SCAN relaxations of a search, in our DFT code, 3 runs (163 atoms): 27 to 41 s each on one H100.", "r²SCAN single points at the search's sites, with the search for lower states, in our DFT code, 4 runs (163 atoms): 87 to 112 s each on one H200.", "r²SCAN relaxation and single point, in our DFT code, 10 runs (162 to 163 atoms): 12 to 21 s each on one H200.", "single points in HSE06, DD-PBE0, HISS, with the search for lower states, in our DFT code, 19 runs (162 to 163 atoms): 36 to 62 s each on one H200.", "HSE06 relaxation and single point, in our DFT code, 10 runs (162 to 163 atoms): 19 to 33 s each on one H200.", "single points in r²SCAN, HSE06, DD-PBE0, HISS, with the search for lower states, in our DFT code (162 atoms): 144 s on one H200.", "single points in HSE06, with the search for lower states, in our DFT code (162 atoms): 42 s on one H200.", "the whole cell's rough r²SCAN force constants, by finite differences, in our DFT code, 16 runs (163 atoms): 120 to 178 s each on one H200.", "r²SCAN saddle search and single point, in our DFT code, 9 runs (163 atoms): 15 to 22 s each on one H200.", "HSE06 saddle search and single point, in our DFT code, 8 runs (163 atoms): 26 to 69 s each on one H200.", "the molecule H₂ in each method, in our DFT code (2 atoms): 73 s on one H200.", "r²SCAN saddle search and single point, in our DFT code, 3 runs (163 atoms): 191 to 416 s each on 8 vCPUs (AMD EPYC, Intel Xeon).", "single points in HSE06, DD-PBE0, HISS, with the search for lower states, in our DFT code, 3 runs (163 atoms): 44 to 57 s each on one H100.", "HSE06 saddle search and single point, in our DFT code, 3 runs (163 atoms): 32 to 37 s each on one H100.", "the whole cell's rough r²SCAN force constants, by finite differences, in our DFT code, 3 runs (163 atoms): 143 to 178 s each on one H100.", "r²SCAN force constants by finite differences, in our DFT code, 9 runs (163 atoms): 12 to 20 s each on one H200.", "rough r²SCAN relaxations of a search, in our DFT code, 107 runs (162 to 163 atoms): 86 to 2,348 s each on 4 vCPUs (AMD EPYC, Intel Xeon).", "r²SCAN relaxation and single point, in our DFT code, 5 runs (162 to 163 atoms): 156 to 290 s each on 8 vCPUs (AMD EPYC, Intel Xeon).", "single points in HSE06, DD-PBE0, HISS, with the search for lower states, in our DFT code, 3 runs (163 atoms): 642 to 974 s each on 16 vCPUs (AMD EPYC).", "HSE06 relaxation and single point, in our DFT code, 3 runs (163 atoms): 402 to 1,533 s each on 16 vCPUs (AMD EPYC, Intel Xeon).", "r²SCAN force constants by finite differences, in our DFT code, 3 runs (163 atoms): 313 to 696 s each on 8 vCPUs (AMD EPYC, Intel Xeon)."]}